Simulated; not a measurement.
{"formula": "Y4Ga3Sn", "space_group": "Imm2", "property": "relaxed structure and formation energy", "method": {"name": "r²SCAN", "program": "dft", "known_error": "On alloys and other crystals with few anions or none in our tests, it missed measured formation enthalpies by 0.05 eV per atom and volumes by 1.5% on average. Its competing phases and elements may have used any of our builds. Put on one zero, their energies agreed within 0.13 meV per atom in nine of ten, but about one magnetic run in fifty ended in another state."}, "notes": ["The hull is built from a list of measured and predicted phases of these elements, in the same method. Most of those were relaxed by a learned potential and then loosely by DFT, which in a few left the potential's cell as it was.", "In our tests the cohesive energies of 22 transition metals missed by 0.4 eV per atom on average, and a compound carries its elements' errors in proportion.", "The states at the Fermi level are averaged over about 0.1 eV.", "A label such as Y1 counts that element's sites, in the structure's order.", "The formation energy is relative to hcp Y (ferromagnetic in r²SCAN, unlike the real metal; the moments lower that metal by about 40 meV per Y atom), α-Ga and grey Sn.", "r²SCAN puts grey tin, the reference for Sn, about 0.1 eV per atom too far below white tin, the metal (against the real difference in Mehl et al., arXiv:2010.07168). So a metal's formation energy can be about 0.1 eV too high for each Sn atom, as our fit to measured intermetallics also finds, with a wide scatter. That changes its energy above the hull only where elemental Sn is a competing phase."], "structure": {"cell": {"a": 4.25, "b": 4.255, "c": 21.922}, "sites": [["Y", "2a", 0, 0, 0], ["Y", "2a", 0, 0, 0.3928], ["Y", "2b", 0, 0.5, 0.1464], ["Y", "2b", 0, 0.5, 0.7578], ["Ga", "2a", 0, 0, 0.5304], ["Ga", "2a", 0, 0, 0.8606], ["Ga", "2b", 0, 0.5, 0.2866], ["Sn", "2b", 0, 0.5, 0.6123]], "relaxed_in": "r²SCAN", "before_relaxation": {"source": "a calculated one, made by putting other elements into a structure from the Materials Project or the Crystallography Open Database and relaxing it with the learned potential PET-OMat", "space_group": "Imm2", "cell": {"a": 4.256, "b": 4.278, "c": 21.997}, "sites": [["Y", "2a", 0, 0, 0], ["Y", "2a", 0, 0, 0.391], ["Y", "2b", 0, 0.5, 0.1455], ["Y", "2b", 0, 0.5, 0.7571], ["Ga", "2a", 0, 0, 0.5287], ["Ga", "2a", 0, 0, 0.8604], ["Ga", "2b", 0, 0.5, 0.2857], ["Sn", "2b", 0, 0.5, 0.6122]]}}, "values": {"formation_energy_eV_per_atom": -0.781, "energy_above_hull_meV_per_atom": 20, "cohesive_energy_eV_per_atom": 4.31, "band_gap_eV": 0.0, "states_at_fermi_level_per_eV_per_atom": 0.52, "unenhanced_sommerfeld_coefficient_mJ_per_K2_per_mol_of_atoms": 1.23, "density_g_per_cm3": 5.73, "volume_Å3_per_atom": 24.78, "magnetic_order": "ferrimagnetic", "kind_of_order_is_decided_in_this_method": false, "net_moment_μB_per_formula_unit": 0.15, "formation_energy_with_spin_orbit_eV_per_atom": -0.782, "band_gap_with_spin_orbit_eV": 0.0, "states_at_fermi_level_with_spin_orbit_per_eV_per_atom": 0.52, "dimensions_of_bonding": 3, "is_polar": true, "nearest_neighbours_Å": {"Ga–Ga": 2.67, "Ga–Sn": 2.78, "Y–Ga": 3.01}, "neighbours": {"Y1": "5 Ga (1 at 3.06 and 4 at 3.08 Å), 2 Sn at 3.25 Å and 6 Y (4 at 3.82 and 2 at 3.85 Å)", "Y2": "7 Ga (1 at 3.01, 4 at 3.09 and 2 at 3.15 Å) and 6 Y (2 at 3.64 and 4 at 3.82 Å)", "Y3": "3 Ga (1 at 3.07 and 2 at 3.31 Å), 4 Sn at 3.10 Å and 6 Y (2 at 3.85 and 4 at 3.87 Å)", "Y4": "6 Ga (4 at 3.07 and 2 at 3.10 Å), 1 Sn at 3.19 Å and 6 Y (2 at 3.64 and 4 at 3.87 Å)", "Ga1": "2 Sn at 2.78 Å and 7 Y (1 at 3.01, 4 at 3.08 and 2 at 3.31 Å)", "Ga2 and Ga3": "2 Ga at 2.67 Å (105° apart) and 7 Y at 3.06 to 3.15 Å", "Sn": "2 Ga at 2.78 Å (100° apart) and 7 Y (4 at 3.10, 1 at 3.19 and 2 at 3.25 Å)"}, "lowest_mixture_of_other_formulas": [{"formula": "YGa", "space_group": "Cmcm", "share_of_atoms": 0.583, "formation_energy_eV_per_atom": -0.764, "structure_is_from": "the Materials Project"}, {"formula": "Y4Sn3", "space_group": "I-43d", "share_of_atoms": 0.292, "formation_energy_eV_per_atom": -0.887, "structure_is_by_analogy": true}, {"formula": "YGa2", "space_group": "P6/mmm", "share_of_atoms": 0.125, "formation_energy_eV_per_atom": -0.773, "structure_is_from": "the Materials Project"}], "energy_above_that_mixture_meV_per_atom": 20}, "notes_on_the_results": {"notes": ["A learned potential took the first steps in at least one of the crystal's relaxations, and DFT finished the one that gave this structure. The crystal may be unstable against a distortion of lower symmetry.", "The values with spin–orbit coupling rest on a further run, with no atom moved and the spins started along c. All the others leave it out. The coupling's change in the states at the Fermi level is only rough, above all near a band's edge, since its tetrahedra aren't corrected for the bands' curvature.", "Another structure of this formula, one from Alexandria in space group Pmm2, lies 10 meV per atom below the crystal. That structure has a formation energy of −0.791 eV per atom and 24.8 Å³ per atom, and is listed with 8 atoms in its primitive cell. On its own mesh of k-points, that structure's gap is zero in r²SCAN.", "The magnetic order is undecided. DFT often gives a metal weak moments that the real one lacks, so this one's may not be real.", "The search for the ground state also went on from the structure and moments of another calculation of this crystal, which had ended lower than its usual starts, and whose times aren't counted here. That calculation began from the same starting structure."]}, "run_times": {"relaxation_and_ground_state": ["The learned potential PET-MAD, first guess at the structure, which DFT may not use (8 atoms): 11 s on 4 vCPUs (AMD EPYC).", "r²SCAN single point, 15 runs (8 atoms): from 11 s (160 k-points, light settings) to 3.0 min (480 k-points, spin-polarised) on 4 vCPUs, summing to 16 min.", "r²SCAN single point (8 atoms, 160 k-points, spin-polarised, light settings): 9 s on 16 vCPUs (AMD EPYC).", "r²SCAN single point (8 atoms, 480 k-points, spin-polarised): 4 s on one H100 GPU.", "r²SCAN relaxation (8 atoms, 200 k-points, spin-polarised, 5 steps): 28 s on 16 vCPUs (AMD EPYC).", "r²SCAN relaxation, 2 runs (8 atoms, 200 k-points): 34 s (5 steps) and 2.0 min (spin-polarised, 4 steps) on 4 vCPUs (Intel Xeon).", "r²SCAN single point with band energies (8 atoms, 480 k-points, bands at 186 k-points, spin-polarised): 3.3 min on 4 vCPUs (Intel Xeon).", "r²SCAN single point with density of states (8 atoms, 147 k-points, 1,176-point k-mesh for the density of states, spin-polarised): 1.8 min on 4 vCPUs (Intel Xeon).", "r²SCAN+SOC single point with density of states (8 atoms, 147 k-points, 1,176-point k-mesh for the density of states): 16 min on 4 vCPUs (Intel Xeon).", "Together these used 2.8 vCPU-hours and 4 s of an H100."]}}